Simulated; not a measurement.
{"formula": "Cu3SbTe4", "space_group": "I-42m", "property": "band gap", "method": {"name": "HSE06, without phonons or spin–orbit coupling, but for the values that name the coupling", "program": "dft", "known_error": "In our tests HSE06 closed several narrow gaps, of up to 0.3 eV, and an optical one of 0.75 eV. A zero can also be false where the real crystal has a lower symmetry."}, "notes": ["The calculation keeps the crystal's symmetry, so it could miss a gap that needs orbitals or charges to order, or atoms to pair.", "The remaining notes are on the crystal's structure and ground state.", "r²SCAN+rVV10 puts Cu's and Ag's filled d levels too high, so such a compound's gap is typically 0.6 to 1.1 eV too narrow, and can close."], "caution": "The crystal's structure or ground state is in some doubt; see the notes after the results.", "values": {"band_gap_eV": 0.0, "band_gap_with_spin_orbit_eV": 0.0}, "structure": {"cell": {"a": 6.049, "c": 11.995}, "sites": [["Cu", "2a", 0, 0, 0], ["Cu", "4d", 0, 0.5, 0.25], ["Sb", "2b", 0, 0, 0.5], ["Te", "8i", 0.2297, 0.2297, 0.136]], "relaxed_in": "r²SCAN+rVV10", "starting_structure": "a calculated one from the Alexandria database"}, "ground_state": {"method": "r²SCAN+rVV10", "program": "dft", "energy_above_hull_meV_per_atom": 28, "band_gap_eV": 0.0, "band_gap_with_spin_orbit_eV": 0.0, "magnetic_order": "none"}, "notes_on_the_results": {"notes": ["The valence and conduction bands overlap, by at least 0.27 eV.", "When HSE06 is made self-consistent with spin–orbit coupling, any gap is still under 0.05 eV.", "The remaining notes are on the crystal's structure and ground state.", "Learned potentials relaxed some other structures of this formula and put them higher, and DFT didn't calculate them, so one may still be lower."]}, "run_times": {"this_property": ["HSE06 single point with band energies (8 atoms, 75 k-points, bands at 5 k-points): 1.9 min on 16 vCPUs (AMD EPYC).", "HSE06 single point (8 atoms, 75 k-points): 37 s on 16 vCPUs (Intel Xeon).", "HSE06+SOC single point with band energies (8 atoms, 75 k-points, bands at 1 k-point): 3.8 min on 32 vCPUs (AMD EPYC).", "Together these used 2.7 vCPU-hours."]}}